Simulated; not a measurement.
{"formula": "Mg2Ga5", "space_group": "I4/mmm", "property": "surface energy and work function", "of": {"face": "(1 0 0)", "termination": "MgGa, with 3 Ga at 1.72 Å beneath it as cut"}, "method": {"name": "r²SCAN on a slab", "program": "dft", "known_error": "In our r²SCAN tests, work functions were 0.2 eV too low on average and up to 0.7 (37 faces of 16 crystals), and five elements' mean surface energies within 21% of measurement; compounds' are untested."}, "notes": ["The surface stress is rough: in our test on one face of a metal, it went from 0.8 to 1.9 N/m with the mesh and the thickness.", "The cut breaks 26.4 Mg–Ga (2.87 to 2.95 Å) and 6.6 Ga–Ga (2.68 Å) bonds per nm², for the two new faces together.", "The slab is bare and stoichiometric. A learned potential (PET-OMat) chose its cut and starting positions, from which r²SCAN relaxed it. A reconstruction may have been missed, and no other thickness was tried."], "values": {"surface_energy_J_per_m2": 0.84, "work_function_eV": 3.54, "tensile_surface_stress_averaged_over_directions_N_per_m": 0.5, "outer_atoms_move_out_from_slab_middle_A": {"Mg": -0.08, "Ga": -0.27}}, "structure": {"cell": {"a": 8.568, "c": 7.067}, "sites": [["Mg", "8h", 0.2008, 0.2008, 0], ["Ga", "4e", 0, 0, 0.2055], ["Ga", "16n", 0, 0.2985, 0.3181]], "relaxed_in": "r²SCAN", "starting_structure": "a calculated one from the Materials Project", "slab": {"atoms": 42, "thickness_A": 12.9, "surface_cell": {"a": 7.07, "b": 8.57, "gamma": 90.0}}}, "ground_state": {"method": "r²SCAN", "program": "dft", "energy_above_hull_meV_per_atom": 0, "magnetic_order": "none"}, "notes_on_the_results": {"notes": ["Another cut of this face gives 0.79 J/m², as the mean of its two sides."]}, "run_times": {"this_property": ["The learned potential PET-OMat, first guess at the structure, which DFT may not use (14 atoms): 14 s on 4 vCPUs (AMD EPYC).", "The learned potential PET-OMat, screening and relaxations of candidate slabs, 3 runs (at most 112 atoms): from 84 s (1 face) to 5.5 min (13 faces) on 16 vCPUs, summing to 8.3 min.", "r²SCAN relaxation in a fixed cell, 4 runs (cell with vacuum): from 22 s (28 atoms, 36 k-points, 4 steps) to 52 s (42 atoms, 30 k-points, 5 steps) on 16 vCPUs (AMD EPYC), summing to 2.5 min.", "r²SCAN single point, 7 runs: from 20 s (14 atoms, 768 k-points) to 63 s (42 atoms, 56 k-points, cell with vacuum) on 16 vCPUs (AMD EPYC), summing to 3.8 min.", "Together these used 3.9 vCPU-hours.", "These runs were for 4 cuts of its faces together."]}}